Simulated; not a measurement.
{"formula": "Ti2V4In3N3", "space_group": "C2/c", "property": "relaxed structure and formation energy", "method": {"name": "r²SCAN", "program": "dft", "known_error": "On magnetic metals in our tests, it missed measured formation enthalpies by 0.08 eV per atom and volumes by 2% on average. Its competing phases and elements may have used any of our builds. Put on one zero, their energies agreed within 0.13 meV per atom in nine of ten, but about one magnetic run in fifty ended in another state."}, "notes": ["A learned potential took the relaxation's first steps, and DFT finished it. No distortion of lower symmetry was looked for, except any that an order of spins or orbitals brings, so the crystal may be unstable against one.", "The hull is built from a list of measured and predicted phases of these elements, in the same method. Most of those were relaxed by a learned potential and then loosely by DFT, which in a few left the potential's cell as it was.", "In our tests the cohesive energies of 22 transition metals missed by 0.4 eV per atom on average, and a compound carries its elements' errors in proportion.", "The states at the Fermi level are averaged over about 0.1 eV.", "A label such as V1 counts that element's sites, in the structure's order.", "Our list of phases has no other structure of this formula, so none was compared.", "r²SCAN can give a metal moments that are too large, or that the real one lacks, and can choose the wrong order."], "values": {"formation_energy_eV_per_atom": -0.905, "energy_above_hull_meV_per_atom": 67, "cohesive_energy_eV_per_atom": 5.04, "band_gap_eV": 0.0, "states_at_fermi_level_per_eV_per_atom": 0.35, "unenhanced_sommerfeld_coefficient_mJ_per_K2_per_mol_of_atoms": 0.83, "density_g_per_cm3": 6.88, "volume_Å3_per_atom": 13.8, "magnetic_order": "antiferromagnetic", "kind_of_order_is_decided_in_this_method": true, "net_moment_μB_per_formula_unit": 0.0, "dimensions_of_bonding": 3, "is_polar": false, "nearest_neighbours_Å": {"Ti–N": 2.05, "V–N": 2.05, "Ti–In": 2.93}, "neighbours": {"Ti": "3 N (1 at 2.05 and 2 at 2.06 Å), 8 V at 2.75 to 3.10 Å, 1 Ti at 2.82 Å and 3 In (1 at 2.93, 1 at 2.94 and 1 at 2.95 Å)", "V1 and V2": "3 N at 2.05 Å, 5 V (2 at 2.68 and 3 at 3.05 to 3.10 Å), 4 Ti at 2.75 to 3.10 Å and 3 In at 2.94 to 2.95 Å", "In1 and In2": "2 Ti at 2.93 to 2.95 Å, 4 V at 2.94 to 2.95 Å and 6 In at 3.02 to 3.16 Å [anticuboctahedron]", "N1 and N2": "4 V at 2.05 Å and 2 Ti at 2.05 to 2.06 Å [NV₄Ti₂ octahedron, angles 82 to 98°]"}, "lowest_mixture_of_other_formulas": [{"formula": "V2N", "space_group": "P-31m", "share_of_atoms": 0.375, "formation_energy_eV_per_atom": -1.094, "structure_is_from": "the Materials Project"}, {"formula": "InTi4N3", "space_group": "P6_3/mmc", "share_of_atoms": 0.333, "formation_energy_eV_per_atom": -1.591, "structure_is_by_analogy": true}, {"formula": "V2In5", "space_group": "P4/mbm", "share_of_atoms": 0.292, "formation_energy_eV_per_atom": -0.106, "structure_is_by_analogy": true}], "energy_above_that_mixture_meV_per_atom": 67}, "structure": {"cell": {"a": 9.199, "b": 5.308, "c": 13.904, "beta": 102.73}, "sites": [["Ti", "8f", 0.058, 0.0847, 0.9199], ["V", "8f", 0.1084, 0.4202, 0.0749], ["V", "8f", 0.2232, 0.415, 0.4251], ["In", "4e", 0, 0.573, 0.25], ["In", "8f", 0.1717, 0.0889, 0.2497], ["N", "4c", 0.25, 0.25, 0], ["N", "8f", 0.0813, 0.2439, 0.5]], "relaxed_in": "r²SCAN", "before_relaxation": {"source": "a calculated one from the Open Quantum Materials Database", "space_group": "C2/c", "cell": {"a": 9.232, "b": 5.349, "c": 13.672, "beta": 102.85}, "sites": [["Ti", "8f", 0.0581, 0.0845, 0.9185], ["V", "8f", 0.1077, 0.4227, 0.0713], ["V", "8f", 0.2231, 0.415, 0.4287], ["In", "4e", 0, 0.5701, 0.25], ["In", "8f", 0.1736, 0.0922, 0.2492], ["N", "4c", 0.25, 0.25, 0], ["N", "8f", 0.0815, 0.2448, 0.5001]]}}, "notes_on_the_results": {"notes": ["Through its 3 N, Ti shares edges with 1 Ti and 2 V, and corners with 1 Ti (Ti–N–Ti 180°) and 8 V. Through its 3 N, each V shares edges with 1 Ti and 2 V, and corners with 4 Ti and 5 V (V–N–V 96 to 180°). That count leaves out In.", "The formation energy is relative to ω-Ti (lower in r²SCAN than its usual form), bcc V, tetragonal In and N₂ molecules."]}, "run_times": {"relaxation_and_ground_state": ["The learned potential PET-OMat, first guess at the structure, which DFT may not use (24 atoms): 9 s on 4 vCPUs (Intel Xeon).", "r²SCAN single point, 56 runs: from 11 s (24 atoms, 160 k-points, light settings) to 7.5 min (24 atoms, 160 k-points, spin-polarised, light settings) on 16 vCPUs, summing to 1.9 h.", "r²SCAN relaxation, 5 runs (spin-polarised): from 35 s (24 atoms, 120 k-points, 7 steps) to 3.4 min (24 atoms, 120 k-points, 6 steps) on 16 vCPUs, summing to 8.4 min.", "r²SCAN single point, with its SCF unconverged (48 atoms, 80 k-points, spin-polarised, light settings): 7.8 min on 16 vCPUs (Intel Xeon).", "r²SCAN single point (48 atoms, 80 k-points, spin-polarised, light settings): 7.5 min on 32 vCPUs (AMD EPYC).", "r²SCAN single point (24 atoms, 160 k-points, spin-polarised, light settings): 73 s on 16 vCPUs (AMD EPYC).", "r²SCAN single point with band energies (24 atoms, 288 k-points, bands at 215 k-points, spin-polarised): 3.8 min on 16 vCPUs (Intel Xeon).", "Together these used 40 vCPU-hours."]}}